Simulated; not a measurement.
{"formula": "Ag3SbI2F6", "space_group": "C2/m", "property": "orbital make-up of the electronic states", "method": {"name": "r²SCAN, with Löwdin's projections of the states", "program": "our DFT code", "known_error": "In our tests on 61 crystals, our DFT code and VASP agreed within 0.05 eV on a centre and 1 point on a share nine times in ten, but another choice of orbitals often changes a share by 10 to 60% of itself, and typically moves a centre by 0.1 eV, or by 0.3 for an early metal's d and 0.7 for a metal's p."}, "notes": ["Our DFT code projects the states on free atoms' orbitals, made orthogonal by Löwdin's method, and our own script averages over energy, so counts and shares are approximate.", "A shell's centre is the mean energy of the middle 80% of its filled states, over all its element's atoms, and its marks are the means around their 10% and 90% points. Its count includes its share of the bonds, so a formally empty shell has one too.", "What a shell has below the lowest energy that is counted, as in the 2s bands of N, O and F, is left out, so its count can be short.", "Energies are from the valence-band top, and states are counted down to −12 eV, or −17 for Sb 5s. A shell may have gaps between its marks, so its centre is a mean and needn't be a level. Weight in a distant band can pull a mark far out, and the centre too.", "The shares of the highest filled and the lowest empty state are means over any states that are degenerate with them. Those within 0.3 eV can differ, since a flatter band nearby can outweigh that state.", "These states are calculated without spin–orbit coupling, which would split I 5p and Sb 5p.", "The remaining notes are on the crystal's structure and ground state.", "r²SCAN puts Cu's and Ag's filled d levels too high, so such a compound's gap is typically 1 to 2 eV too narrow, and can close."], "caution": "Some of these results are doubtful; see the notes after them.", "structure": {"cell": {"a": 14.127, "b": 7.337, "c": 4.874, "beta": 92.77}, "sites": [["Ag", "2a", 0, 0, 0], ["Ag", "4f", 0.25, 0.25, 0.5], ["Sb", "2d", 0, 0.5, 0.5], ["I", "4i", 0.1893, 0, 0.1224], ["F", "4i", 0.3896, 0, 0.7076], ["F", "8j", 0.0561, 0.315, 0.7271]], "relaxed_in": "r²SCAN", "starting_structure": "a calculated one from the Alexandria database"}, "values": {"filled_shells": {"Ag 4d": {"electrons_per_atom": 9.9, "centre_eV": -2.4, "lower_mark_eV": -3.7, "upper_mark_eV": -1.3}, "Sb 5s": {"electrons_per_atom": 0.6, "centre_eV": -10.03, "lower_mark_eV": -10.1, "upper_mark_eV": -9.9}, "Sb 5p": {"electrons_per_atom": 0.8, "centre_eV": -6.9, "lower_mark_eV": -7.0, "upper_mark_eV": -5.4}, "I 5p": {"electrons_per_atom": 5.3, "centre_eV": -2.17, "lower_mark_eV": -4.3, "upper_mark_eV": -0.5}, "F 2p": {"electrons_per_atom": 5.6, "centre_eV": -4.89, "lower_mark_eV": -7.1, "upper_mark_eV": -3.8}}, "shares_within_0.3_eV_of_the_valence_band_top_percent": {"I 5p": 51, "Ag 4d": 36, "F 2p": 2, "the rest": 12}, "shares_within_0.3_eV_of_the_conduction_band_bottom_percent": {"Sb 5s": 20, "F 2p": 13, "I 5p": 8, "Ag 4d": 4, "the rest": 56}, "shares_of_the_highest_filled_state_percent": {"I 5p": 48, "Ag 4d": 36, "F 2p": 2, "the rest": 14}, "shares_of_the_lowest_empty_state_percent": {"Sb 5s": 18, "F 2p": 11, "I 5p": 7, "Ag 4d": 5, "the rest": 59}}, "ground_state": {"method": "r²SCAN", "program": "our DFT code", "energy_above_hull_meV_per_atom": 0, "magnetic_order": "none"}, "notes_on_the_results": {"notes": ["The rest of the states lies in shells that aren't named, such as most elements' outer s, or in no orbital, as between the atoms. At the conduction-band bottom it is so large that the named shells are a poor description. Most metals' empty p shells aren't projected on, so their neighbours' counts and shares take in part of that weight."]}, "run_times": {"this_property": ["Our DFT code, r²SCAN single point with density of states (12 atoms, 80 k-points, 972-point k-mesh for the density of states): 36 s on 16 vCPUs (Intel Xeon)."]}}